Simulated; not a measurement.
{"film": "amorphous In–Ga–Zn oxide (In:Ga:Zn = 3:2:1)", "defect": "one added H", "method": "Plane-wave PAW DFT in VASP 6.6.1, with the potentials In_d, Ga_d_GW, Zn, O and H, at 450 eV, in a periodic amorphous cell of about 72 metal atoms, made self-consistent at the one k-point (¼, ¼, ¼). Each run begins with a rough one in PBEsol, which in a charged cell gives a BRMIX warning, as it starts from neutral atoms. Every run is a single point at a structure that r²SCAN relaxed in our DFT code, in a cell that a learned potential had quenched. A defect's structure is a minimum from a search about one site. It needn't be the lowest there, nor its charge the stable one. The cell has one defect for about 100 O, and a uniform background cancels any charge. Its O are matched to the perfect film's by the least movement, which also names any vacant site, and a distance from the defect is from the nearest of that site and its H. r²SCAN and LAK are meta-GGAs, and HSE06 is a screened hybrid. A shift is a core electron's binding energy, as XPS sees it, less its element's mean in the perfect cell. An initial-state shift has no hole, and is that of the depth of r²SCAN's 1s level, for the metals too. A shift with the hole comes from the cost in total energy of taking an electron from one atom's O 1s, In 3d, Ga 2p or Zn 2p shell and out of the cell, while the valence electrons relax, without spin, and the atoms and the other core electrons are held. That cost less the 1s level's depth is set against its mean over eight O, or two atoms of that metal, drawn at random from the perfect cell, and the difference is added to the initial-state shift. A defect's cell is aligned with the perfect one on the levels of the half of the atoms that lie furthest from the defect. The atoms described are any hydroxyl's O, the nearest metal to any H on metal and, where electrons are trapped, the nearby metal or pair of metals whose spheres gain most s electrons in r²SCAN. Beside an H, those must also match the metals that hold the electrons in our DFT code. If that leaves no O or no metal, the most changed one is added, which is that within 4 Å whose 1s level the defect moves most, up or down. In, Ga and Zn count as bonded to O within 2.65, 2.35 and 2.5 Å, and to H within 2.45, 2.2 and 2.25, and H to O within 1.3.", "film's_making": "The film is modelled by 8 cubic, periodic and stoichiometric cells of 174 atoms, with no surface and no hydrogen of their own. A learned potential cooled each from a melt, at 10 K/ps from 1,900 to 700 K, at no pressure. r²SCAN relaxed the cells to zero pressure, though a cube keeps a shear stress of about 1 GPa, and aged them: it put a vacancy (neutral, and +2) or a proton at each O, or a hydride beside each metal atom, relaxed, undid that and relaxed again, and kept any form that was over 0.04 eV lower with no O–O or metal–metal bond. A wider search can still find lower ones. A sputtered or ALD film isn't made so, and its structure may differ.", "known_errors": "An initial-state shift can have the wrong sign beside a defect: in our first 450 or so defects, r²SCAN's hole added 0.4 to 1.0 eV at a hydroxyl, and took 0.3 to 1.0 eV from a metal with trapped electrons, 0.2 ± 0.1 from a hydride's metal and 0.1 ± 0.2 from an O beside a vacancy. Beside a charged defect that was alone, with no free carriers, the shifts would be roughly 0.2 eV higher for each positive charge and lower for each negative one, which can be 100% of them, and that isn't added. The few drawn atoms leave the zero of the shifts with a hole unsure by about 0.04 eV, or 8% of a shift of 0.5 eV. In five defects' cells, a cutoff of 600 eV or four k-points moved r²SCAN's shifts by at most 0.01 eV, or 2% of their mean size. Between gases, such shifts were within about 5% of those of PySCF with all electrons, though each metal had only two or three gases. No larger cell was tried, and no second code has repeated a film.", "lab_check": "Against hydroxyls' measured O 1s shifts in eight crystalline hydroxides and oxyhydroxides, r²SCAN's were 14% (0.16 eV) off on average, mostly too small, which passes our bar of 25%. LAK's and HSE06's were 12% off. In amorphous InGaZnO₄, ZnGa₂O₄ and ZnAl₂O₄, seven separations of O 1s from a metal's line, less the same in that metal's own oxide, were 92% (0.23 eV) off in r²SCAN, which misses that bar, though the sources themselves scatter by 0.1 to 0.3 eV. The shifts of metal–metal bonds in GaSe and InSe had the right sign and were 33% too small, but are too few for a test. No shift at a vacancy or a hydride was checked.", "series": "XPS shifts: added H atoms in amorphous In–Ga–Zn oxide (In:Ga:Zn = 3:2:1)", "cell": {"name": "cell 4, site 166", "atoms_with_no_defect": "In36 Ga24 Zn12 O102", "side_Å": 13.03, "film's_density_g/cm³": 6.15}, "charge": "−1", "hydrogen_is": "H on metal", "atoms_within_4_Å_of_the_defect_or_described_below,_by_their_numbers_in_this_cell,_xyz_in_Å": "H 174: 0.00 0.00 0.00; Ga 58: 1.04 1.00 0.68; O 172: 2.64 0.07 -0.25; O 107: -2.49 0.64 0.81; O 170: 0.73 2.61 -0.43; O 146: 1.56 -0.17 2.26; Ga 39: -2.76 0.24 -0.94; O 101: -1.69 1.29 -2.06; O 164: -0.40 1.88 2.27; In 29: 2.08 -1.17 -1.83; O 102: -0.56 -3.25 0.15; O 166: -2.79 -1.58 -1.07; O 129: 1.65 0.77 -2.84; Zn 60: -0.21 0.93 -3.33; Ga 38: -2.08 2.27 1.65; O 142: 0.53 -2.22 -2.71; O 157: 2.39 -2.65 -0.22; O 99: 2.52 2.18 1.36; O 116: -1.66 -1.13 3.03; In 12: 3.10 -1.39 1.33; In 24: 0.01 0.21 3.65; In 13: -1.31 -2.98 -1.77; In 9: -1.07 3.31 -1.37; In 30: -1.13 -2.99 2.14", "about_this_form": ["This form came from a search for H on metal, which usually isn't the lowest at this charge: in r²SCAN a hydroxyl beside a metal–metal bond is often lower."], "atoms": [{"line": "O 1s of atom 164", "is": "the most changed O within 4 Å", "neighbours_(and_how_many_O_each_metal_has)": "Ga at 1.83 Å (4 O), Zn at 2.07 Å (5 O), In at 2.20 Å (6 O), Ga at 2.32 Å (5 O)", "from_the_defect_Å": 2.97, "in_the_perfect_film": "Ga at 1.85 Å (4 O), Ga at 2.04 Å (5 O), Zn at 2.05 Å (5 O), In at 2.25 Å (6 O)", "moved_from_there_Å": 0.08, "initial-state_shift_in_r²SCAN_eV": -0.13, "of_which_the_change_from_the_perfect_film_eV": -0.44, "shift_with_the_hole_eV": {"r²SCAN": -0.16, "LAK": -0.17, "HSE06": -0.19}}, {"line": "Ga 2p of atom 58", "is": "the nearest metal to an H on metal", "neighbours": "O at 1.98, 2.01, 2.03, 2.07 and 2.32 Å; H at 1.59 Å; nearest metal In at 3.20 Å", "from_the_defect_Å": 1.59, "in_the_perfect_film": "O at 1.81, 1.90, 1.94, 2.04 and 2.09 Å; nearest metal In at 3.03 Å", "moved_from_there_Å": 0.41, "initial-state_shift_in_r²SCAN_eV": -0.27, "of_which_the_change_from_the_perfect_film_eV": -0.32, "shift_with_the_hole_eV": {"r²SCAN": -0.45, "LAK": -0.39, "HSE06": -0.48}}], "other_atoms_within_4_Å": {"columns": "the atom (and its neighbours), its distance from the defect in Å, its initial-state shift in r²SCAN, and the change in that from the perfect film, in eV", "rows": ["O 172 (In3Ga) 2.65 -0.28 -0.21", "O 107 (InGa2) 2.70 0.00 -0.17", "O 170 (In3Ga, was In2Ga) 2.74 -0.27 0.20", "O 146 (In3Ga) 2.75 -0.23 -0.41", "Ga 39 (4 O) 2.92 -0.25 0.02", "O 101 (In2GaZn) 2.96 0.28 0.15", "In 29 (5 O) 3.00 -0.16 0.01", "O 102 (In2Ga) 3.30 0.14 -0.06", "O 166 (In3Ga) 3.38 -0.01 -0.03", "O 129 (In2Zn2) 3.38 -0.22 0.09", "Zn 60 (4 O) 3.46 -0.06 0.08", "Ga 38 (4 O) 3.49 -0.10 -0.10", "O 142 (In3) 3.54 -0.03 0.06", "O 157 (In2Ga) 3.57 -0.21 -0.10", "O 99 (In3Ga) 3.60 -0.26 -0.32", "O 116 (In4) 3.63 0.38 -0.02", "In 12 (6 O) 3.65 -0.35 -0.14", "In 24 (6 O) 3.65 -0.21 -0.04", "In 13 (6 O) 3.71 0.03 0.06", "In 9 (6 O) 3.73 -0.14 0.13", "In 30 (5 O) 3.85 0.80 -0.03"]}, "initial-state_shifts_in_r²SCAN_of_the_cell's_102_O": {"mean_change_from_the_perfect_film_of_the_13_within_4_Å_eV": -0.1, "greatest_eV": {"here": 0.87, "at_the_same_sites_in_the_perfect_film": 0.91}, "number_over_+0.8_eV": {"here": 1, "at_the_same_sites_in_the_perfect_film": 1}}, "rough_addition_to_the_shifts_beside_the_defect_if_it_were_alone,_with_no_background_or_free_carriers,_as_a_point_charge_in_the_film's_calculated_static_permittivity_eV": -0.18, "mean_seconds_for_one_hole_on_16_vCPUs,_with_the_last_two_starting_from_r²SCAN's_orbitals": {"the start in PBEsol": 222, "r²SCAN": 358, "LAK": 550, "HSE06": 2668}, "run_times": ["r²SCAN ground state, with core levels and field gradients, in VASP, 2 runs (174 to 175 atoms): 548 to 636 s each on 16 vCPUs (AMD EPYC).", "single points with a core hole in r²SCAN, then LAK, then HSE06, in VASP, 2 runs (175 atoms): 3,749 to 3,853 s each on 16 vCPUs (AMD EPYC, Intel Xeon).", "LAK ground state, with core levels and field gradients, in VASP (175 atoms): 735 s on 16 vCPUs (Intel Xeon).", "HSE06 ground state, with core levels and field gradients, in VASP (175 atoms): 2,422 s on 16 vCPUs (AMD EPYC)."]}